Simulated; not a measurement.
{"molecule": "Mo(CO)3", "what": "The cross section and rate for the ionisation of tricarbonylmolybdenum by electrons, with its polarisability, in the gas", "formula": "C3MoO3", "ligands": {"CO": "carbonyl"}, "about": "Each species is calculated as one molecule in vacuum, in its lowest form found. Molecules are chosen to fill series, and some have never been made.", "series": ["The ions of M(CO)3, in the gas", "The ions of Mo(CO)2L (L neutral), in the gas", "The ions of MoClₙ(CO)3, in the gas", "The ions of MoBrₙ(CO)3, in the gas", "The ions of Mo(CO)ₙ, in the gas", "The ions of Mo(CO)₃₋ₙ(PF3)ₙ, in the gas"], "method": {"structure": "The lowest form found of the neutral, a singlet, from starts that the learned potential OrbMol-v2 proposed. It was relaxed in ωB97X-D3(BJ), in PySCF.", "cross_section": "The binary-encounter-Bethe (BEB) model of Kim and Rudd (Phys. Rev. A 50, 3954), a formula with no fitted constant, on the binding and kinetic energies of Hartree–Fock orbitals from PySCF 2.15.1. Those are in def2-TZVP. The level with the largest share (100%) of the orbital that ωB97X-D3(BJ)'s ion lacks is moved to ωB97M-V's vertical ionisation energy, as is any that lies above that, and the others keep Hartree–Fock's energies, which are often too deep. The rates depend strongly on those levels, so they're rougher than the peak. It's the total over all the ions that a collision gives, but leaves out excitation followed by autoionisation. Orbitals of like energies are listed together. Atoms beyond Ne have that basis uncontracted, and SBKJC core potentials, after Huo and Kim (Chem. Phys. Lett. 319, 576). Ionisation from those cores is left out.", "on_G₀W₀'s_levels": "The same sum, on ωB97X-D3(BJ)'s orbitals in that basis, with their binding energies from PySCF's G₀W₀ (density-fitted, by analytic continuation), and with no level moved. Each estimates a band of the photoelectron spectrum, without spin–orbit coupling, though beyond about 20 eV a real band often breaks up into satellites. Levels that DFT puts deeper than 40 eV only keep DFT's energies, and are marked so. A level's make-up is Löwdin's, in the free atoms' orbitals.", "dipole_and_polarisability": "ωB97M-V without its VV10 term, in PySCF, with all electrons in x2c-TZVPPall and diffuse functions. The polarisability is the electronic part alone, from the dipole in small static fields."}, "checks_against_measurements": ["On 1 measured peak cross section of a transition metal's compound, BEB on Hartree–Fock's levels is off by 0.30 Å² (2.0%), but that is too few to judge. BEB on G₀W₀'s levels is off by 9.7%.", "The rates, and the cross sections away from the peak, aren't checked.", "On 23 measured first photoelectron bands of transition metals' compounds (mostly closed shells), G₀W₀ is off by a mean of 0.25 eV (2.6%) and at most 0.7 eV, which passes the limit of 5% that was set beforehand. Their deeper levels aren't checked.", "On 16 measured polarisabilities (of hydrides, halides, three metallocenes and OsO4), ωB97M-V is off by a mean of 0.31 Å³ (3.6%), which passes the limit of 6% that was set beforehand, as do its trends. It had no case like this one, so this counts as unchecked."], "vertical_ionisation_energy_eV": {"ωB97M-V": 8.07, "PBE0-D3(BJ)": 8.3, "r²SCAN-D4": 8.34, "B2GP-PLYP-D3(BJ)": 8.45, "CCSD(T)": 8.31}, "Hartree–Fock_orbitals_[binding_eV,kinetic_eV,electrons]": [[8.6, 46.7, 4, "moved to the ionisation energy"], [8.8, 46.5, 2], [15.9, 54.7, 6], [16.5, 50.7, 6], [16.9, 49.4, 4], [17.4, 49.5, 2], [20.8, 69.0, 4], [21.3, 63.7, 2], [39.8, 76.8, 6], [49.8, 48.9, 6], [80.8, 32.4, 2], [308.8, 436.2, 6], [560.8, 794.4, 6]], "BEB_cross_section_Å²": {"10 eV": 0.839, "12 eV": 1.79, "15 eV": 2.98, "20 eV": 5.31, "30 eV": 9.38, "50 eV": 12.9, "70 eV": 13.9, "100 eV": 13.9, "200 eV": 11.6, "500 eV": 7.08, "1000 eV": 4.37}, "its_peak": {"eV": 84, "Å²": 14.1}, "BEB_rate_coefficient_for_Maxwellian_electrons_m³_per_s": {"kT = 2 eV": {"value": 8.8e-16, "with_the_methods'_highest_and_lowest_ionisation_energies": [7.2e-16, 8.8e-16]}, "kT = 3 eV": {"value": 4.8e-15, "with_the_methods'_highest_and_lowest_ionisation_energies": [4.2e-15, 4.8e-15]}, "kT = 5 eV": {"value": 2.3e-14, "with_the_methods'_highest_and_lowest_ionisation_energies": [2.1e-14, 2.3e-14]}, "kT = 10 eV": {"value": 1e-13, "with_the_methods'_highest_and_lowest_ionisation_energies": [9.7e-14, 1e-13]}}, "on_G₀W₀'s_levels": {"G₀W₀_levels_[binding_eV,kinetic_eV,electrons,make-up]": [[8.0, 49.3, 4, "69% Mo 4d, 22% O 2p"], [8.3, 49.4, 2, "65% Mo 4d, 24% O 2p"], [14.1, 56.0, 4, "45% O 2p, 20% C 2p"], [14.6, 53.4, 8, "55% O 2p, 28% C 2p"], [15.1, 49.5, 6, "54% O 2p, 34% C 2p"], [17.8, 68.7, 4, "49% O 2p, 21% C 2s"], [18.2, 62.0, 2, "37% O 2p, 28% C 2s"], [33.5, 77.9, 6, "57% O 2s"], [44.5, 49.2, 6, "96% Mo 4p", "DFT's"], [71.4, 32.8, 2, "94% Mo 4s", "DFT's"], [282.2, 435.4, 6, "99% C 1s", "DFT's"], [524.1, 793.7, 6, "100% O 1s", "DFT's"]], "BEB_cross_section_Å²": {"10 eV": 0.928, "12 eV": 1.88, "15 eV": 3.19, "20 eV": 6.45, "30 eV": 11.0, "50 eV": 14.9, "70 eV": 16.0, "100 eV": 15.9, "200 eV": 13.1, "500 eV": 7.96, "1000 eV": 4.9}, "its_peak": {"eV": 81, "Å²": 16.1}, "BEB_rate_coefficient_for_Maxwellian_electrons_m³_per_s": {"kT = 2 eV": 9.6e-16, "kT = 3 eV": 5.4e-15, "kT = 5 eV": 2.7e-14, "kT = 10 eV": 1.2e-13}, "agreement": "Its first level, at 8.04 eV, is 1% below ωB97M-V's vertical ionisation energy without its spin–orbit shift. Its peak is 14% above that on Hartree–Fock's levels, and its rate at kT = 3 eV is 12% above theirs."}, "in_ωB97M-V": {"dipole_moment_D": 6.27, "mean_polarisability_Å³": 12.7}, "atoms_in_ωB97X-D3(BJ)_Å": "Mo 0.000 0.000 0.000; C -0.175 1.319 -1.368; O -0.235 2.124 -2.191; C 1.149 1.250 0.871; O 1.864 2.015 1.355; C 1.560 -0.571 -0.939; O 2.515 -0.870 -1.512", "run_times": ["ωB97X-D3(BJ) relaxations of a neutral species, with its vibrations, and its single points in four functionals and with spin–orbit coupling, and its ions at that structure, its Hartree–Fock orbitals and its dipole in small fields, in PySCF (7 atoms): 567 s on 8 vCPUs (Intel Xeon).", "ωB97X-D3(BJ) single points of a neutral and its cation, with the neutral's Hartree–Fock orbitals and G0W0 levels, in PySCF (7 atoms): 101 s on 4 vCPUs (Intel Xeon)."]}